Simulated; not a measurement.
{"step": "SiH3N(CH3)2* → SiH2N(CH3)2* + H*", "covered_by": "PF3*, 6 in the cell, or 3.8 a nm²", "face": "PtSi(011)", "about": "Part of a network of reactions for the thermal atomic layer deposition of PtSi on itself. The slab was cut from the crystal at rev-vdW-DF2's lattice (a = 5.657, b = 3.626, c = 5.967 Å), and is 8.2 Å thick, with its lowest 50% of atoms held and Si outermost. In rev-vdW-DF2 it had the lowest surface energy of 37 endings of 9 low-index faces that aren't polar, each in its smallest cell, at chemical potentials midway between those of the film's equilibria with its two neighbouring solids. In rev-vdW-DF2's tests of this slab with Cl, CO and an adatom, a finer k-mesh than the energies' moved an energy of adsorption by up to 0.02 eV (1.4%), and more held layers by 0.11 eV (9.7%), where the percentages are of those energies' mean size.", "method": "Plane-wave PAW DFT in our DFT code. rev-vdW-DF2 made the structures and vibrations, from starts that learned potentials proposed, and r²SCAN+rVV10, optB88-vdW and RPBE are single points on those structures. optB88-vdW is close kin to rev-vdW-DF2, so their agreement shows little. RPBE has no dispersion, so it binds large fragments too weakly, to the slab and to each other. A star marks what is adsorbed. Energies are electronic, with no zero-point energy unless they say so. PET-MAD ran with D3 dispersion. The slab is Pt48Si48, with its lowest 48 atoms held, in a cell of 1.58 nm² by 25 Å, with a dipole correction. Its k-mesh is 2×2 shifted for structures and 2×2 shifted for energies, which are extrapolated from a Gaussian smearing of 0.2 eV. Each energy had a search for lower electronic states. rev-vdW-DF2's also tested for a magnet, and the other methods have spin only where it found one. In a bond or a structure the slab's atoms are marked (s) and the layer's (l), and z is from the slab's highest atom under the layer alone. Atoms count as bonded within 1.22 times the sum of their covalent radii plus 0.1 Å, and hollows of different stacking aren't told apart. Wavenumbers are with the slab held still, so by the reduced mass the stretch of a bond to one of its atoms is too low, by up to about half where that atom is much the lighter. The layer is held still too, so the stretch of a heavy atom's bond to one of its light atoms can be several times too low. The layer's copies are spectators, and whatever the equation names is added to them. Every structure has that same count, which stay whole on the slab but are arranged anew, and its energy is taken against the layer alone, as its own search arranged it, which needn't be the lowest way. What is added can squeeze the spectators into the rest of a small cell, which can cost more than on a wide face at this coverage. Only a metal atom that is added, bare or in a complex, may bond to spectators, and not if one of its ligands is their like. Any other bond to one counts as another species, and so as another step. Whether such a layer would form, or last at a process's temperature, isn't tested here. Each reactant and product is at its lowest found, in a cell of its own with the whole layer. But SiH3N(CH3)2* was sought by landing the free molecule, so a lower form may lie behind a barrier. A path may pass through such a form, and the values still count from the given one.", "the_layer_alone_in_rev-vdW-DF2": {"copies_by_their_bonds": {"P to 2 Si": 2, "P to 1 Si": 2, "P to 1 Pt": 2}}, "search": "The learned potential PET-MAD began 18 scans and 40 guesses with the bonds half made, tried tops in 80 further arrangements of the spectators, and refined the lowest. DFT tried 2 of its lowest paths, and a lower one may exist. Moves between sites, of the spectators too, are taken to be faster than the step.", "known_errors": ["Against 15 barriers of small molecules on Ru, Rh, Ir and NiAl, derived from measurements (three are those of functionals that match molecular beams, one of them RPBE), the mean absolute error was 0.41 eV (46% of the mean size) in rev-vdW-DF2, 0.50 (55%) in r²SCAN+rVV10, 0.35 (39%) in optB88-vdW and 0.16 (18%) in RPBE. On average rev-vdW-DF2 put the 7 from the gas 0.56 eV (77%) too low, the 5 splittings on the surface 0.29 eV (31%) too low and the 3 recombinations 0.28 eV (22%) too high. In rev-vdW-DF2, 29 differences between them of over 0.2 eV (0.87 on average) were 58% off, and 86% had the right sign. So rev-vdW-DF2 missed our pass mark (0.2 eV and 25%, with differences under 50% off and 85% right in sign). RPBE met it. Trends between faces are barely tested. No measured case had a halogen, a precursor or a large ligand, or was on Mo or a silicide.", "That check is of clean faces. Among spectators only two values were checked, water's binding among O on Ru and CO's barrier to burning among O on Rh (with 0.44 of a layer, against the measured 0.5), and the mean absolute error was 0.18 eV (20% of the mean size) in rev-vdW-DF2, 0.33 (37%) in r²SCAN+rVV10, 0.18 (21%) in optB88-vdW and 0.27 (30%) in RPBE. These are too few for a pass.", "A lower arrangement may exist. A fragment that is no step's reactant has seldom had such a start.", "Of 161 random states and tops on covered faces, a search twice as long from another seed found one lower by over 0.1 eV for 29 (18%), by 1.12 eV at most, and only a higher one for 25. It found one for 1 of the 2 that had none.", "In 14 random cases with no spin in the narrower cells, VASP's r²SCAN+rVV10 gave the saddles' heights over their two ends within 0.008 eV of this program's on average (1.0% of their mean size), and 0.04 eV at worst."], "outcome": "The top is a saddle that was converged on DFT's forces, with a negative curvature along its mode. DFT relaxations from its two sides gave the structures before and after it. Those could stop at 0.05 eV/Å, so either may be a shelf and no true minimum.", "top_above_the_reactants_eV": {"covered": {"rev-vdW-DF2": 0.83, "r²SCAN+rVV10": 0.81, "optB88-vdW": 0.96, "RPBE": 0.91, "range": "0.15 eV, 17% of their mean size (0.15 eV without RPBE)"}, "clean": {"rev-vdW-DF2": 0.34, "r²SCAN+rVV10": 0.34, "optB88-vdW": 0.42, "RPBE": 0.47}}, "top_above_the_free_molecule_eV": {"covered": {"rev-vdW-DF2": -0.54, "r²SCAN+rVV10": -0.84, "optB88-vdW": -0.53, "RPBE": 1.22, "range": "2.06 eV, 263% of their mean size (0.31 eV without RPBE)", "signs": "differ, but only by RPBE's"}, "clean": {"rev-vdW-DF2": -1.05, "r²SCAN+rVV10": -1.29, "optB88-vdW": -1.0, "RPBE": 0.17}}, "rise_of_the_top_from_the_clean_face_eV": {"rev-vdW-DF2": 0.5, "r²SCAN+rVV10": 0.45, "optB88-vdW": 0.48, "RPBE": 1.06, "range": "0.61 eV, 98% of their mean size (0.05 eV without RPBE)", "signs": "agree"}, "rates": {"about": "By transition-state theory, at kT/h over the highest in free energy of the top and the two sides, with no tunnelling, diffusion or count of equivalent paths. Where two fragments meet, a constant is per site, and is to be multiplied by both coverages. The adsorbate's atoms vibrate harmonically on a rigid slab, with imaginary modes and those under 50 cm⁻¹ raised to that, which understates the entropy of what is loosely bound. They leave out the layer's own vibrations and the entropy of its arrangements. The products apart have no energy here, so no rise to them is counted.", "°C": [200, 300, 400], "forward": {"rev-vdW-DF2_zero_point_change_to_the_top_eV": -0.05, "rev-vdW-DF2_prefactor_over_the_top_at_300_°C_per_s": "1.7e+12", "log10_rate_constant_per_s": {"rev-vdW-DF2": [4.0, 5.4, 6.4], "r²SCAN+rVV10": [4.1, 5.5, 6.5], "optB88-vdW": [2.6, 4.3, 5.5], "RPBE": [3.1, 4.7, 5.8], "range": [1.5, 1.2, 1.0], "range_without_RPBE": [1.5, 1.2, 1.0]}}, "from_the_gas": {"about": "Of an ideal gas that is trapped at every collision, and then either leaves or takes this step, on 15 sites a nm². It assumes a free way to where the path begins, which may be a ready hole in the layer, so the real chance may be orders of magnitude lower.", "collisions_per_site_and_s_at_10_Pa": [9300.0, 8500.0, 7800.0], "log10_chance_per_collision_if_the_way_in_is_free": {"rev-vdW-DF2": [-1.6, -2.4, -2.9], "r²SCAN+rVV10": [0.0, -0.2, -0.8], "optB88-vdW": [-1.8, -2.5, -3.1], "RPBE": [-20.4, -17.9, -16.2], "range": [20.4, 17.7, 15.4], "range_without_RPBE": [1.8, 2.3, 2.3]}}}, "in_rev-vdW-DF2": {"apart": {"SiH3N(CH3)2*": "N to 1 Si"}, "along_the_path": {"before": {"eV_against_the_top_on_the_structures_mesh": -0.82, "parting_Si10–H11_Å": 1.47, "bonded": "N to 1 Si"}, "top": {"eV_against_the_top_on_the_structures_mesh": 0.0, "parting_Si10–H11_Å": 1.71, "bonded": "N to 1 Si; Si to 1 Pt and 1 Si; H to 1 Pt"}, "after": {"eV_against_the_top_on_the_structures_mesh": -0.41, "parting_Si10–H11_Å": 3.02, "bonded": "N to 1 Si; Si to 1 Pt and 1 Si; H to 2 Pt"}}, "at_the_top": {"bonds_to_the_slab_Å": {"N5–Si(s)": [1.92], "Si10–Pt(s)": [2.57], "Si10–Si(s)": [2.89], "H11–Pt(s)": [1.73]}, "own_bonds_Å": {"C1–N5": 1.5, "N5–C6": 1.49, "N5–Si10": 1.87, "Si10–H11": 1.71, "Si10–H12": 1.49, "Si10–H13": 1.49}, "bader_charge_e": 0.19, "bader_charges_e": {"C1": 0.26, "N5": -1.57, "C6": 0.28, "Si10": 2.5}, "work_function_eV": {"the_layer_alone": 5.56, "with_it": 4.92}, "wavenumbers_cm-1": "135i 113 124 155 214 231 259 285 307 370 443 453 501 596 643 773 875 928 974 991 1079 1103 1157 1206 1386 1414 1422 1426 1443 1451 1567 2170 2191 2955 2969 3037 3048 3079 3101", "to_the_nearest_spectators_Å": ["H4–F(l) 2.23", "H2–F(l) 2.37", "C6–F(l) 2.82"], "structure_Å": "C1 0.00 0.00 2.06; H2 0.23 -1.06 1.88; H3 0.11 0.22 3.14; H4 0.67 0.62 1.47; N5 -1.42 0.24 1.64; C6 -2.27 -0.73 2.38; H7 -1.89 -1.74 2.19; H8 -3.31 -0.67 2.03; H9 -2.23 -0.52 3.46; Si10 -1.93 2.02 1.86; H11 -3.18 2.67 0.89; H12 -0.67 2.76 2.14; H13 -2.74 2.01 3.10; Si(s) -1.60 0.10 -0.27; Pt(s) -2.42 2.39 -0.64; F(l) 2.28 2.04 2.08; F(l) 2.38 -1.57 2.74; F(l) -3.58 -3.17 2.94"}}, "notes": ["In RPBE the reactant lies above the free molecule at this structure, so barriers and rates from that state mean little there."], "doubts": ["The barrier to getting through the layer from the gas has no estimate here, and may be what limits this step."], "notes_on_the_results": {"doubts": ["The top is taken against the reactant's rearranged layer too."]}, "run_times": ["a search for a fragment's layers with the learned potential PET-MAD (144 atoms): 4,446 s on 16 vCPUs (AMD EPYC).", "anneals by molecular dynamics, and relaxations with a learned potential, and not DFT (120 atoms): 120 s on one shared H100.", "relaxations with a learned potential, and not DFT (120 atoms): 2 s on one shared H100.", "rev-vdW-DF2 relaxation of a slab in our DFT code, 5 runs (120 atoms): 235 to 495 s each on 16 vCPUs (AMD EPYC, Intel Xeon).", "rev-vdW-DF2 single point on a slab in our DFT code, with a search for lower electronic states, 5 runs (120 to 133 atoms): 34 to 498 s each on 16 vCPUs (AMD EPYC, Intel Xeon).", "a search for a fragment's poses with the learned potential PET-MAD (109 atoms): 1,189 s on 16 vCPUs (Intel Xeon).", "a search for a step's saddles with the learned potential PET-MAD, 2 runs (109 to 133 atoms): 1,294 to 4,104 s each on 16 vCPUs (AMD EPYC, Intel Xeon).", "a search for a fragment's poses among spectators with the learned potential PET-MAD (133 atoms): 485 s on 16 vCPUs (AMD EPYC).", "rev-vdW-DF2 search for a saddle and its ends in our DFT code, with the learned potential PET-MAD choosing the steps (133 atoms): 1,306 s on 16 vCPUs (AMD EPYC).", "r²SCAN+rVV10 single point on a slab in our DFT code, with a search for lower electronic states, 3 runs (120 to 133 atoms): 285 to 466 s each on 16 vCPUs (AMD EPYC, Intel Xeon).", "optB88-vdW single point on a slab in our DFT code, with a search for lower electronic states, 3 runs (120 to 133 atoms): 38 to 62 s each on 16 vCPUs (AMD EPYC).", "RPBE single point on a slab in our DFT code, with a search for lower electronic states, 3 runs (120 to 133 atoms): 50 to 71 s each on 16 vCPUs (AMD EPYC, Intel Xeon).", "rev-vdW-DF2 force constants of an adsorbate by finite differences in our DFT code, 3 runs (133 atoms): 599 to 2,603 s each on 16 vCPUs (AMD EPYC, Intel Xeon)."]}